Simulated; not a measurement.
{"formula": "MnVO(PO4)", "space_group": "P-1", "property": "band gap", "method": {"name": "HSE06, without phonons or spin–orbit coupling", "program": "dft", "known_error": "In our tests on 44 magnetic insulators of 3d metals, HSE06 missed the measured gap, mostly an edge of absorption, by 0.7 eV on average, and was usually too wide."}, "notes": ["Whether the gap is direct is judged in the zone of the magnetic cell, which is twice as large as the crystal's primitive cell and folds its bands.", "Excitations within a partly filled d shell can absorb light far below this gap.", "The remaining notes are on the crystal's structure and ground state.", "r²SCAN+U can choose the wrong magnetic order, or give one to a crystal that really has none."], "values": {"band_gap_eV": 3.1, "gap_type": "indirect", "least_direct_gap_eV": 3.15, "sizes_of_the_largest_moments_within_atomic_spheres_μB": {"Mn": 4.09, "V": 1.53}}, "structure": {"cell": {"a": 5.065, "b": 6.433, "c": 6.524, "alpha": 109.55, "beta": 107.04, "gamma": 98.56}, "sites": [["Mn", "2i", 0.1196, 0.244, 0.0317], ["V", "2i", 0.3375, 0.8666, 0.7401], ["P", "2i", 0.3371, 0.3147, 0.61], ["O", "2i", 0.0919, 0.288, 0.3881], ["O", "2i", 0.2255, 0.1664, 0.7262], ["O", "2i", 0.2743, 0.9603, 0.045], ["O", "2i", 0.4093, 0.7583, 0.4464], ["O", "2i", 0.4407, 0.5699, 0.7826]], "relaxed_in": "r²SCAN+U (U = 1.7 eV on Mn and 1 eV on V)", "starting_structure": "a calculated one from the Open Quantum Materials Database"}, "ground_state": {"method": "r²SCAN+U", "program": "dft", "energy_above_hull_meV_per_atom": 49, "band_gap_eV": 1.55, "magnetic_order": "antiferromagnetic"}, "run_times": {"this_property": ["HSE06 single point with band energies (32 atoms, 18 k-points, bands at 7 k-points, spin-polarised): 2.9 min on 16 vCPUs (AMD EPYC)."]}}